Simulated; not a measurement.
{"material": "amorphous Sb₃₇Ge₃₀Se₃₃", "nominal_atomic_percent": {"Ge": 30.0, "Sb": 37.0, "Se": 33.0}, "how_its_cells_were_made": "A learned potential (a NEP) cooled 6 melts of about 100 atoms (starting temperature 1200 K) at 0.7 K/ps, under 0.3 GPa, and another, PET-MAD, annealed them. VASP, in r²SCAN+rVV10 without spin, then relaxed each glass's atoms and volume at 0 K. The melts were cooled under a load, which was chosen to bring six trial glasses near their measured densities. So fast a quench leaves more disorder than a real glass has, and the composition may really crystallise or unmix.", "cell": "Number 3 of 6. One cell's values scatter about the glass's.", "atoms_in_the_cell": {"Ge": 29, "Sb": 36, "Se": 32}, "structure": {"method": "A learned potential's quench, last relaxed in r²SCAN+rVV10 by our DFT code.", "cubic_cell_side_angstrom": 14.09, "positions_angstrom": {"Ge": [[12.02, 10.88, 13.61], [6.36, 10.3, 11.65], [2.0, 2.03, 9.99], [1.36, 1.25, 2.17], [13.28, 5.48, 10.66], [7.28, 6.08, 6.99], [6.68, 6.69, 12.14], [4.18, 9.03, 11.56], [12.82, 3.82, 4.27], [0.14, 5.02, 8.33], [0.21, 0.61, 9.03], [9.76, 9.72, 6.9], [2.05, 5.29, 4.67], [0.21, 1.75, 4.33], [4.16, 13.11, 8.5], [5.64, 6.67, 0.28], [0.34, 13.16, 7.11], [8.01, 4.62, 11.93], [5.59, 6.09, 4.05], [12.81, 11.43, 7.69], [9.61, 3.01, 4.1], [8.03, 13.12, 13.61], [12.38, 2.1, 9.12], [12.92, 11.24, 10.11], [2.63, 12.17, 6.85], [6.58, 9.89, 5.88], [9.18, 11.75, 1.36], [10.99, 13.79, 11.29], [2.62, 10.16, 9.99]], "Sb": [[11.41, 7.01, 11.96], [3.31, 8.0, 13.99], [11.88, 8.05, 2.85], [6.42, 1.39, 9.93], [10.27, 4.76, 13.32], [4.12, 3.83, 12.36], [10.58, 11.14, 11.3], [13.55, 6.97, 13.92], [1.16, 12.71, 2.01], [8.91, 5.78, 1.67], [4.52, 9.93, 1.65], [8.53, 7.21, 9.06], [8.89, 5.55, 4.69], [6.85, 13.18, 8.21], [7.81, 2.96, 7.95], [11.16, 7.78, 8.05], [3.79, 2.29, 2.39], [13.72, 13.5, 11.33], [2.66, 1.41, 12.53], [3.51, 12.24, 0.21], [6.43, 4.31, 1.37], [3.11, 9.68, 4.17], [12.61, 13.31, 0.58], [11.56, 6.4, 5.32], [3.86, 3.33, 5.09], [8.58, 13.93, 4.73], [12.96, 10.39, 4.14], [6.61, 2.65, 13.12], [6.88, 7.89, 2.33], [0.21, 9.07, 10.51], [2.69, 4.46, 0.78], [0.57, 2.64, 0.02], [8.39, 8.63, 11.89], [5.9, 13.77, 1.22], [0.33, 9.66, 13.31], [10.25, 9.33, 0.83]], "Se": [[6.37, 0.49, 6.05], [10.41, 0.74, 9.18], [10.65, 11.93, 6.78], [7.86, 1.74, 3.08], [3.11, 9.9, 7.65], [3.29, 12.32, 4.6], [3.34, 6.81, 3.33], [9.66, 0.8, 12.99], [1.91, 1.84, 6.01], [13.56, 9.47, 6.55], [9.18, 4.42, 9.79], [1.11, 5.91, 12.07], [2.27, 4.26, 9.13], [12.44, 3.69, 7.38], [13.3, 13.79, 5.13], [5.74, 4.51, 7.89], [8.76, 9.31, 4.77], [3.04, 12.48, 10.54], [4.95, 7.04, 10.48], [11.36, 3.15, 2.46], [7.14, 12.03, 2.78], [4.04, 1.45, 8.63], [0.42, 5.01, 2.95], [0.82, 9.17, 2.96], [0.97, 6.47, 6.57], [7.17, 12.55, 11.38], [10.88, 13.01, 2.56], [7.7, 9.8, 8.2], [5.57, 7.58, 6.15], [10.31, 1.58, 5.82], [6.99, 10.0, 13.93], [12.87, 3.13, 11.22]]}}, "density": {"method": "The volume that VASP's r²SCAN+rVV10 gave after the learned potential's quench.", "known_error": "It was about 4% under the measured density in 32 chalcogenide glasses and films.", "g_per_cm3": 5.35}, "thermal_conductivity": {"method": "Calculated by the harmonic theory of Allen and Feldman, in r²SCAN+rVV10 without spin, by our plane-wave PAW DFT code. That relaxed the cell's atoms again at its volume, to 0.003 eV/Å, and found its force constants by perturbation theory, at 300 eV and Γ. They were interpolated to 4×4×4 wavevectors, with the long-ranged forces of the Born charges. A mode's diffusivity sums its couplings to the others by the heat flux, and we gave that sum's delta function a Gaussian's standard deviation of 0.39 meV, which is four spacings of the lower half of the modes. The modes have Bose–Einstein statistics, and the structure is frozen at every temperature. Anharmonicity, the long free paths of sound waves, any electrons' heat and a film's interfaces are left out.", "known_error": "It usually reads low, and it failed its check on changes. For about 35 chalcogenide glasses and films at room temperature, it gave a median of about 0.75 of the measured value, and 0.6 to 1.15 for eight in ten. Most bulk selenides read about 0.7, as did Ge₂Sb₂Te₅, the best-measured film, while one laboratory's films and two Te-rich glasses mostly read high. It followed the changes among bulk Ge–Ga–Se glasses, but among like tellurides it did worse than assuming none. Other temperatures are unchecked, and many such glasses soften or crystallise below 600 K.", "at_300_k_w_per_m_k": 0.166, "along_x_y_and_z_at_300_k_w_per_m_k": [0.159, 0.165, 0.174], "by_temperature_w_per_m_k": {"100 K": 0.153, "150 K": 0.161, "200 K": 0.164, "250 K": 0.165, "300 K": 0.166, "400 K": 0.167, "500 K": 0.167, "600 K": 0.167}}, "dielectric_response": {"method": "Perturbation theory in r²SCAN+rVV10 by our DFT code, on one shifted k-point, with the ions' part from the harmonic modes at Γ. One soft mode can dominate that part in a cell.", "known_error": "These weren't checked against measurements, and defect levels in a quenched cell's gap can inflate them. In 99 chalcogenide cells the electronic constant was a median 6% above that of a method in VASP, and the static one 9%. In this cell, the program warned that the k-points may be too few for this response.", "electronic_dielectric_constant": 21.1, "static_dielectric_constant": 32.0, "mean_born_charges_e": {"Ge": 1.62, "Sb": 0.67, "Se": -2.22}}, "run_times": ["r²SCAN+rVV10 relaxation, perturbation theory with a field and Allen–Feldman sums in our DFT code (97 atoms): 860 s on 16 vCPUs (AMD EPYC)."]}